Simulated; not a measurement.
{"step": "HCO* → CO* + H*", "face": "δ-Ni₂Si(100)", "about": "Part of a network of reactions for the thermal atomic layer deposition of Ni2Si on itself. The slab was cut from the crystal at rev-vdW-DF2's lattice (a = 5.016, b = 3.715, c = 7.040 Å), and is 6.9 Å thick, with its lowest 44% of atoms held and Ni outermost. In rev-vdW-DF2 it had the lowest surface energy, by only 1 to 3%, of 57 endings of 9 low-index faces that aren't polar, each in its smallest cell, at chemical potentials midway between those of the film's equilibria with its two neighbouring solids. In rev-vdW-DF2's tests of this slab with Cl, CO and an adatom, a finer k-mesh than the energies' moved an energy of adsorption by up to 0.007 eV (0.5%), a wider cell (where the site was the same) by 0.009 eV (0.7%), and more held layers by 0.07 eV (5.0%), where the percentages are of those energies' mean size. The film is taken to be this form of the crystal, though it may grow in another, or be amorphous.", "method": "Plane-wave PAW DFT in our DFT code. rev-vdW-DF2 made the structures and vibrations, from starts that learned potentials proposed, and r²SCAN+rVV10, optB88-vdW and RPBE are single points on those structures. optB88-vdW is close kin to rev-vdW-DF2, so their agreement shows little, and RPBE has no dispersion, so it binds large fragments too weakly. A star marks what is adsorbed. Each fragment is alone in its cell on a clean face, where a film that grows is crowded and rough. Energies are electronic, with no zero-point energy unless they say so. The slab is Ni48Si24, with its lowest 32 atoms held, in a cell of 1.05 nm² by 22.5 Å, with a dipole correction. Its k-mesh is 2×2 shifted for structures and 3×3 for energies, which are extrapolated from a Gaussian smearing of 0.2 eV. Each energy had a search for lower electronic states. rev-vdW-DF2's also tested for a magnet, and the other methods have spin only where it found one. Wavenumbers are with the slab held still, so by the reduced mass the stretch of a bond to one of its atoms is too low, by up to about half where that atom is much the lighter. Reactants and products are each at their lowest found, and apart, from runs that aren't among those timed here. Atoms count as bonded within 1.22 times the sum of their covalent radii plus 0.1 Å, and hollows of different stacking aren't told apart.", "search": "The learned potential PET-MAD began 54 scans and 120 guesses with the bonds half made, and refined the lowest, which it also tried at 72 other places. Another learned potential climbed from 32 copies of the lowest tops. DFT tried 3 of the lowest paths, and a lower one may exist. Moves between sites and conformers are taken to be faster than the step. One calculator jumped between all these structures, which is the likely cause of any warning on its trajectory's energy. This is a second and harder search, whose top is given in place of the first one's.", "known_errors": ["Against 15 barriers of small molecules on Ru, Rh, Ir and NiAl, derived from measurements (three are those of functionals that match molecular beams, one of them RPBE), the mean absolute error was 0.41 eV (46% of the mean size) in rev-vdW-DF2, 0.50 (55%) in r²SCAN+rVV10, 0.35 (39%) in optB88-vdW and 0.16 (18%) in RPBE. On average rev-vdW-DF2 put the 7 from the gas 0.56 eV (77%) too low, the 5 splittings on the surface 0.29 eV (31%) too low and the 3 recombinations 0.28 eV (22%) too high. In rev-vdW-DF2, 29 differences between them of over 0.2 eV (0.87 on average) were 58% off, and 86% had the right sign. So rev-vdW-DF2 missed our pass mark (0.2 eV and 25%, with differences under 50% off and 85% right in sign). RPBE met it. Trends between faces are barely tested. No measured case had a halogen, a precursor or a large ligand, or was on Mo or a silicide.", "A random 162 steps were searched again on PET-MAD alone, about three times as hard and from another seed. In rev-vdW-DF2 its top was over 0.1 eV lower (about 14% of a typical barrier) in 24, and that much higher in 11. Only 10 of the lower ones were converged saddles that lead to the products, and those were at most 0.5 eV lower.", "As a test of the program alone, VASP made r²SCAN+rVV10 single points on the same structures for 1099 steps of smaller fragments without spin. Its barriers differed from our DFT code's by a mean 0.004 eV (0.6% of their mean size), and by at most 0.03."], "outcome": "The top is a saddle that was converged on DFT's forces, with a negative curvature along its mode. DFT relaxations from its two sides gave the structures before and after it. Those could stop at 0.05 eV/Å, so either may be a shelf and no true minimum.", "reaction_energy_eV": {"rev-vdW-DF2": -0.77, "r²SCAN+rVV10": -0.79, "optB88-vdW": -0.75, "RPBE": -0.96, "range": "0.21 eV, 26% of their mean size (0.04 eV without RPBE)", "signs": "agree"}, "in_rev-vdW-DF2": {"apart": {"HCO*": "C to 1 Ni; O to 1 Ni", "CO*": "C to 1 Ni", "H*": "H to 2 Ni"}, "along_the_path": {"before": {"eV_against_the_top_on_the_structures_mesh": -0.54, "parting_C1–H2_Å": 1.12, "bonded": "C to 1 Ni; O to 1 Ni"}, "top": {"eV_against_the_top_on_the_structures_mesh": 0.0, "parting_C1–H2_Å": 1.19, "bonded": "C to 1 Ni"}, "after": {"eV_against_the_top_on_the_structures_mesh": -1.2, "parting_C1–H2_Å": 4.03, "bonded": "C to 1 Ni; H to 1 Ni and 1 Si"}}, "at_the_top": {"bonds_to_the_slab_Å": {"C1–Ni(s)": [1.89]}, "own_bonds_Å": {"C1–H2": 1.19, "C1–O3": 1.19}, "bader_charge_e": -0.21, "bader_charges_e": {"C1": 0.82, "H2": 0.0, "O3": -1.04}, "work_function_eV": {"clean": 4.95, "with_it": 5.42}, "d_band_centre_of_the_bonded_atoms_when_clean_eV": -1.33, "largest_move_of_a_slab_atom_Å": 0.22, "wavenumbers_cm-1": "57i 44 208 219 449 711 1100 1725 1816", "structure_Å": "C1 0.00 0.00 1.70; H2 -0.87 0.80 1.53; O3 0.32 -0.30 2.81; Ni(s) 0.69 -0.63 0.06"}}, "run_times": ["a search for a fragment's poses with the learned potential PET-MAD (75 atoms): 687 s on 16 vCPUs (Intel Xeon Platinum 8488C).", "a search for a step's saddles with the learned potential PET-MAD (75 atoms): 2,850 s on 16 vCPUs (Intel Xeon 6975P-C).", "rev-vdW-DF2 search for a saddle and its ends in our DFT code, with the learned potential PET-MAD choosing the steps, 2 runs (75 atoms): 789 to 3,480 s each on 16 vCPUs (AMD EPYC 9755, Intel Xeon 6975P-C).", "rev-vdW-DF2 relaxation of a slab in our DFT code (72 atoms): 23 s on 16 vCPUs (AMD EPYC).", "rev-vdW-DF2 single point on a slab in our DFT code, with a search for lower electronic states, 3 runs (72 to 75 atoms): 21 to 448 s each on 16 vCPUs (AMD EPYC, AMD EPYC 9755).", "r²SCAN+rVV10 single point on a slab in our DFT code, with a search for lower electronic states, 2 runs (72 to 75 atoms): 89 to 191 s each on 16 vCPUs (AMD EPYC, Intel Xeon 6975P-C).", "optB88-vdW single point on a slab in our DFT code, with a search for lower electronic states, 2 runs (72 to 75 atoms): 32 to 108 s each on 16 vCPUs (AMD EPYC, AMD EPYC 9755).", "RPBE single point on a slab in our DFT code, with a search for lower electronic states, 2 runs (72 to 75 atoms): 26 to 49 s each on 16 vCPUs (AMD EPYC, Intel Xeon 6975P-C).", "searches for saddles and their ends with a learned potential, and not DFT (75 atoms): 27 s on one shared H100.", "rev-vdW-DF2 force constants of an adsorbate by finite differences in our DFT code (75 atoms): 314 s on 16 vCPUs (Intel Xeon 6975P-C)."]}